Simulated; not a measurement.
{"formula": "Zr4CuP", "space_group": "P4/mcc", "property": "dilute substitutional solute", "of": {"solute": "Sn"}, "method": {"name": "r²SCAN supercell, relaxed in a fixed cell and corrected for its strain", "program": "dft", "known_error": "In pure non-magnetic metals, plain r²SCAN missed 22 measured heats of solution by 0.13 eV on average and up to 0.5, 32 changes of volume by 0.6 Å³ and up to 3.8, with transition metals' the worst, and 18 bindings with a vacancy by 0.07 eV and up to 0.2, and all three heats at saturation were 0.3 to 0.7 eV too high; no compound was checked."}, "notes": ["One atom of Sn took the place of one of Cu or P or Zr in a supercell of 48 atoms that repeats every 10.6 Å, and the atoms were relaxed in the fixed cell. Each of three unlike sites was calculated."], "structure": {"cell": {"a": 6.499, "c": 5.355}, "sites": [["Zr", "8m", 0.1599, 0.3465, 0], ["Cu", "2a", 0, 0, 0.25], ["P", "2c", 0.5, 0.5, 0.25]], "relaxed_in": "r²SCAN", "starting_structure": "a calculated one from the Materials Project"}, "values": {"replaces": "Cu", "heat_of_solution_from_its_element_eV": -1.33, "chemical_potential_of_the_replaced_atom_for_that_heat_from_its_element_eV": -0.27, "heat_of_solution_at_saturation_eV": 0.36, "change_of_volume_Å3_per_solute_atom": 11.2}, "ground_state": {"method": "r²SCAN", "program": "dft", "energy_above_hull_meV_per_atom": 65, "magnetic_order": "none"}, "notes_on_the_results": {"notes": ["Its heat of solution on Cu is −1.33 eV, counted from grey Sn (space group Fd-3m), so dissolving it gives off heat. By these energies the host lies above a mixture of other phases, and so can't grow in equilibrium. The conditions that those would set stand in for its growth, with a chemical potential, counted from the element at 0 K, of −0.27 eV for Cu. The heat would be −1.16 eV on P and 0.31 eV on Zr. At saturation the heat on Cu is 0.36 eV, with chemical potentials, counted from the elements at 0 K, of −1.69 eV for Sn and −0.27 eV for Cu, in equilibrium with solid Zr₇Cu₁₀ from the Materials Project, solid Zr₂Cu from the Materials Project, solid Zr₃P from the Materials Project and solid Zr₆Sn₂P (structure by analogy). That heat depends on how stable solid Zr₆Sn₂P really is, for which only a predicted structure was used. The higher the heat at saturation, the less dissolves. The host lies 65 meV per atom above its competing phases of other formulas, and is taken as level with them for the chemical potentials, which is a convention: setting them by the host and some of those phases could move a heat by many times that much. r²SCAN puts grey tin about 0.1 eV too low beside the metal, which raises a heat that is counted from it.", "With the Sn on Cu, relaxing moves the nearest atoms: 2 Cu by 0.06 Å outwards; 8 Zr by 0.08 Å outwards. The Sn stays on the site, and as nearest neighbours has 2 Cu at 2.74 Å and 8 Zr at 2.89 Å. By the cell's stress and the host's bulk modulus, each atom of Sn would swell the crystal by 11.2 Å³, or 59% of a mean atom's volume. For the fixed cell's strain, 0.04 eV has been taken off its energy there. This state has no moments, and no run started with one on the solute.", "On P the Sn would change the volume by +14.5 Å³, and has 2 P at 2.67 Å and 8 Zr at 2.90 Å. On Zr it would change the volume by +1.5 Å³, and has 2 Cu at 2.66 Å, 3 Zr at 2.92 to 3.20 Å and 2 P at 3.18 Å.", "No site between the atoms was calculated. Each cell was relaxed again after the Sn had been pushed 0.3 Å off its place, so that no symmetry could hold it. That gained no more than 0.02 eV. A lower form may still have been missed. Zero-point motion and the entropy of vibrations are left out."]}, "run_times": {"this_property": ["Choice of a supercell: 3 s on 16 vCPUs (AMD EPYC).", "r²SCAN single point, 9 runs: from 7 s (12 atoms, 768 k-points) to 4.3 min (48 atoms, 192 k-points) on 16 vCPUs, summing to 11 min.", "r²SCAN relaxation in a fixed cell, 9 runs (48 atoms, 3×3×3 k-mesh): from 19 s (4 steps) to 3.6 min (5 steps) on 16 vCPUs, summing to 11 min.", "Together these used 5.8 vCPU-hours.", "Its runs, timed or not, include those on the perfect crystal, but not any shared ones behind its elements' energies and its competing phases."]}}